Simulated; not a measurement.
{"formula": "BaIrSnGe2", "space_group": "I4mm", "property": "optical response and colour of a metal", "method": {"name": "r²SCAN", "program": "dft", "known_error": "In our tests on 21 metals, its reflectance near 633 nm missed the measured one by 4 percentage points in the median, but by 19 to 28 in copper, TiN and AuAl₂, and in an earlier test by 38 in VN."}, "notes": ["The spectrum is that of independent particles, without local fields or spin–orbit coupling. The free electrons' damping isn't calculated, but taken as 0.1 eV. The transitions between bands are smeared by 0.1 eV, and their lifetimes, which would smooth peaks and dips, are left out.", "A reflectance is a flat surface's at normal incidence, and the colour is that of its mirror reflection in daylight. They and ε are means over polarisations. The film is free-standing and has that mean ε, and the sunlight is AM1.5G. The sphere is far smaller than the wavelength, and a value for a range is a mean over photon energy. The dip is the lowest clear local minimum from 390 to 750 nm, and its place is only rough.", "The lowest plasmon is taken as the first energy at which ε₁ rises through zero with an ε₂ under 2, or under 5 if that zero is sharp. The strongest peak of energy loss can lie far higher. Over 8 eV ε₁ often grazes zero, so the plasmon can be many eV wide, and another zero could have counted. Its energy hasn't been tested against measurement."], "values": {"unscreened_plasma_energy_of_free_electrons_eV": 3.94, "least_unscreened_plasma_energy_over_polarisations_eV": 3.73, "polarisation_of_plasmon_and_onset": "along c", "lowest_plasmon_eV": 12.99, "interband_onset_eV": null, "reflectance_percent": {"450 nm": 47, "550 nm": 43, "633 nm": 54, "650 nm": 56}, "permittivity_at_633_nm": {"ε1": -2.8, "ε2": 11}, "dip_in_reflectance": {"wavelength_nm": 390, "reflectance_percent": 41}, "interband_ε2": {"0.5 eV": 43, "0.75 eV": 44, "1 eV": 50, "1.25 eV": 36, "1.5 eV": 25, "2 eV": 11, "3 eV": 11, "5 eV": 7.8}, "plasmonic_quality_−ε1/ε2_at_633_nm": 0.26, "colour_CIELAB": {"L*": 73, "a*": 9, "b*": -1, "C*": 9}, "sunlight_absorbed_by_an_opaque_piece_percent": 42, "daylight_through_a_10_nm_film_percent": 36, "width_of_hyperbolic_range_eV": 0.0, "absorption_of_a_small_sphere_in_water_um2_per_um3": {"400 to 700 nm": 19, "700 to 1350 nm": 4.9}, "mean_interband_ε2_from_800_to_2500_nm": 41}, "structure": {"cell": {"a": 4.677, "c": 10.524}, "sites": [["Ba", "2a", 0, 0, 0], ["Ir", "2a", 0, 0, 0.3439], ["Sn", "2a", 0, 0, 0.5943], ["Ge", "4b", 0, 0.5, 0.2561]], "relaxed_in": "r²SCAN", "starting_structure": "a calculated one from the Open Quantum Materials Database"}, "ground_state": {"method": "r²SCAN", "program": "dft", "energy_above_hull_meV_per_atom": 25, "magnetic_order": "none"}, "notes_on_the_results": {"notes": ["The free electrons' plasma energy is 3.94 eV (3.7 across c and 4.3 along c). The plasmon is given for light polarised along c, where the crystal conducts best. That polarisation's ε₁ first rises through zero at 1.21 eV, but with an ε₂ of 18 that is too damped to count as a plasmon. The lowest zero that is sharp, or has little loss, is the plasmon at 12.99 eV.", "Up to 8 eV, the mean ε₂ of the transitions between bands has local peaks of 52 at 0.9 eV and 14 at 2.7 eV. For light polarised along c, the ε₂ of the transitions between bands is already over 1 at 0.3 eV, the lowest energy that is looked at, so no onset is given. A clear window, in which it stays under 1 just above the plasmon, is looked for only where the plasmon lies under 5 eV.", "At 633 nm, by axis, ε is −7.2 + 10i across c and 5.9 + 12i along c. Depending on the polarisation, it reflects 61% across c and 40% along c, a contrast of 21 points.", "Between 0.5 and 5 eV, a small sphere of it in water absorbs with its most prominent peak at 2.20 eV, where its cross-section for each volume is 20 μm² per μm³ and ε is −1.8 + 9.0i for the polarisation that absorbs most. By 5 eV that cross-section has risen further, to 60. The sphere's plasmon needs ε₁ near −3.5 and a small ε₂.", "From 1.22 eV to 2.28 eV, ε₁ is negative for one polarisation and positive for another, and that is the widest of several such stretches. But to count as hyperbolic it has to be larger in size than ε₂ in both, and no such range is 0.05 eV wide. Within that stretch it comes nearest at 2.04 eV, where ε is −5.1 + 9.5i across c and 6.8 + 13i along c."]}, "run_times": {"this_property": ["r²SCAN single point with independent-particle optics (5 atoms, 512 k-points, 79 bands, k·p interpolation between the k-points): 44 s on 4 vCPUs (AMD EPYC)."]}}